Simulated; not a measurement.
{"formula": "Nb6RuIr", "space_group": "Pm-3", "property": "relaxed structure and formation energy", "method": {"name": "r²SCAN", "program": "dft", "known_error": "On alloys and other crystals with few anions or none in our tests, it missed measured formation enthalpies by 0.05 eV per atom and volumes by 1.5% on average. Its competing phases and elements may have used any of our builds. Put on one zero, their energies agreed within 0.13 meV per atom in nine of ten, but about one magnetic run in fifty ended in another state."}, "notes": ["A learned potential took the relaxation's first steps, and DFT finished it. No distortion of lower symmetry was looked for, except any that an order of spins or orbitals brings, so the crystal may be unstable against one.", "The values with spin–orbit coupling rest on a further run, with no atom moved. All the others leave it out.", "The hull is built from a list of measured and predicted phases of these elements, in the same method. Most of those were relaxed by a learned potential and then loosely by DFT, which in a few left the potential's cell as it was.", "In our tests the cohesive energies of 22 transition metals missed by 0.4 eV per atom on average, and a compound carries its elements' errors in proportion.", "The states at the Fermi level are averaged over about 0.1 eV.", "The formation energy is relative to bcc Nb, hcp Ru and fcc Ir.", "Our list of phases has no other structure of this formula, so none was compared."], "values": {"formation_energy_eV_per_atom": -0.368, "energy_above_hull_meV_per_atom": 0, "cohesive_energy_eV_per_atom": 6.87, "band_gap_eV": 0.0, "states_at_fermi_level_per_eV_per_atom": 0.53, "unenhanced_sommerfeld_coefficient_mJ_per_K2_per_mol_of_atoms": 1.24, "density_g_per_cm3": 10.37, "volume_Å3_per_atom": 17.03, "magnetic_order": "none", "formation_energy_with_spin_orbit_eV_per_atom": -0.376, "band_gap_with_spin_orbit_eV": 0.0, "states_at_fermi_level_with_spin_orbit_per_eV_per_atom": 0.52, "dimensions_of_bonding": 3, "is_polar": false, "nearest_neighbours_Å": {"Nb–Nb": 2.57, "Nb–Ru": 2.87, "Nb–Ir": 2.88}, "neighbours": {"Nb": "10 Nb (1 at 2.57, 1 at 2.58 and 8 at 3.15 Å), 2 Ru at 2.87 Å and 2 Ir at 2.88 Å", "Ru": "12 Nb at 2.87 Å [icosahedron]", "Ir": "12 Nb at 2.88 Å [icosahedron]"}, "lowest_mixture_of_other_formulas": [{"formula": "Nb3Ir", "space_group": "Pm-3n", "share_of_atoms": 0.5, "formation_energy_eV_per_atom": -0.487, "structure_is_from": "the Materials Project"}, {"formula": "Nb3Ru", "space_group": "P4/mmm", "share_of_atoms": 0.5, "formation_energy_eV_per_atom": -0.247, "structure_is_from": "OQMD"}], "energy_above_that_mixture_meV_per_atom": -1}, "structure": {"cell": {"a": 5.146}, "sites": [["Nb", "6f", 0.2493, 0, 0.5], ["Ru", "1a", 0, 0, 0], ["Ir", "1b", 0.5, 0.5, 0.5]], "relaxed_in": "r²SCAN", "before_relaxation": {"source": "a calculated one from the Open Quantum Materials Database", "space_group": "Pm-3", "cell": {"a": 5.172}, "sites": [["Nb", "6f", 0.2494, 0, 0.5], ["Ru", "1a", 0, 0, 0], ["Ir", "1b", 0.5, 0.5, 0.5]]}}, "notes_on_the_results": {"notes": ["The relaxed crystal is itself among the listed phases, one from OQMD.", "No lower state came from starting with parallel spins."]}, "run_times": {"relaxation_and_ground_state": ["The learned potential PET-MAD, first guess at the structure, which DFT may not use (8 atoms): 15 s on 4 vCPUs (AMD EPYC).", "r²SCAN single point, 5 runs (8 atoms): from 6 s (5×5×5 k-mesh, spin-polarised) to 12 s (250 k-points, spin-polarised, light settings) on 4 vCPUs (AMD EPYC), summing to 49 s.", "r²SCAN relaxation (8 atoms, 250 k-points, 5 steps): 10 s on 4 vCPUs (AMD EPYC).", "r²SCAN single point with band energies (8 atoms, 432 k-points, bands at 100 k-points): 18 s on 4 vCPUs (AMD EPYC).", "r²SCAN single point with density of states (8 atoms, 128 k-points, 1,024-point k-mesh for the density of states): 13 s on 4 vCPUs (AMD EPYC).", "r²SCAN+SOC single point with density of states (8 atoms, 128 k-points, 1,024-point k-mesh for the density of states): 13 s on 16 vCPUs (AMD EPYC).", "Together these used 10 vCPU-minutes."]}}